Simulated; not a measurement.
{"step": "Ta(CH3O)2* → Ta(CH3O)* + CH3O*", "face": "Al₃Ta(110)", "about": "Part of a network of reactions for the thermal atomic layer deposition of Al3Ta on itself. The slab was cut from the crystal at rev-vdW-DF2's lattice (a = 3.846, c = 8.550 Å), and is 8.1 Å thick, with its lowest 57% of atoms held and Al outermost. In rev-vdW-DF2 it had the lowest surface energy of 23 endings of 9 low-index faces that aren't polar, each in its smallest cell, at chemical potentials midway between those of the film's equilibria with its two neighbouring solids. In rev-vdW-DF2's tests of this slab with Cl, CO and an adatom, a finer k-mesh than the energies' moved an energy of adsorption by up to 0.01 eV (0.7%), a wider cell (where the site was the same) by 0.01 eV (0.6%), and more held layers by 0.04 eV (2.3%), where the percentages are of those energies' mean size.", "method": "Plane-wave PAW DFT in our DFT code. rev-vdW-DF2 made the structures and vibrations, from starts that learned potentials proposed, and r²SCAN+rVV10, optB88-vdW and RPBE are single points on those structures. optB88-vdW is close kin to rev-vdW-DF2, so their agreement shows little, and RPBE has no dispersion, so it binds large fragments too weakly. A star marks what is adsorbed. Each fragment is alone in its cell on a clean face, where a film that grows is crowded and rough. Energies are electronic, with no zero-point energy unless they say so. The slab is Al66Ta18, with its lowest 48 atoms held, in a cell of 1.40 nm² by 27.5 Å, with a dipole correction. Its k-mesh is 2×2 shifted for structures and 3×3 for energies, which are extrapolated from a Gaussian smearing of 0.2 eV. Each energy had a search for lower electronic states. rev-vdW-DF2's also tested for a magnet, and the other methods have spin only where it found one. Wavenumbers are with the slab held still, so by the reduced mass the stretch of a bond to one of its atoms is too low, by up to about half where that atom is much the lighter. Reactants and products are each at their lowest found, and apart, from runs that aren't among those timed here. Atoms count as bonded within 1.22 times the sum of their covalent radii plus 0.1 Å, and hollows of different stacking aren't told apart.", "search": "The learned potential PET-MAD began 18 scans and 40 guesses with the bonds half made, and refined the lowest, which it also tried at 24 other places. Another learned potential climbed from 32 copies of the lowest tops. DFT tried 4 of the lowest paths, and a lower one may exist. Moves between sites and conformers are taken to be faster than the step. One calculator jumped between all these structures, which is the likely cause of any warning on its trajectory's energy.", "known_errors": ["Against 15 barriers of small molecules on Ru, Rh, Ir and NiAl, derived from measurements (three are those of functionals that match molecular beams, one of them RPBE), the mean absolute error was 0.41 eV (46% of the mean size) in rev-vdW-DF2, 0.50 (55%) in r²SCAN+rVV10, 0.35 (39%) in optB88-vdW and 0.16 (18%) in RPBE. On average rev-vdW-DF2 put the 7 from the gas 0.56 eV (77%) too low, the 5 splittings on the surface 0.29 eV (31%) too low and the 3 recombinations 0.28 eV (22%) too high. In rev-vdW-DF2, 29 differences between them of over 0.2 eV (0.87 on average) were 58% off, and 86% had the right sign. So rev-vdW-DF2 missed our pass mark (0.2 eV and 25%, with differences under 50% off and 85% right in sign). RPBE met it. Trends between faces are barely tested. No measured case had a halogen, a precursor or a large ligand, or was on Mo or a silicide.", "In all 26 whole reactions that were checked against tabulated enthalpies (of metal halides, carbonyls and RuO₄), all four methods put the way from the gaseous precursor to the film too far uphill, by a mean 1.6 to 1.9 eV a molecule (47% to 57% of the mean size). Their spread doesn't show this error, and how it's shared among the steps is unknown.", "A random 162 steps were searched again on PET-MAD alone, about three times as hard and from another seed. In rev-vdW-DF2 its top was over 0.1 eV lower (about 14% of a typical barrier) in 24, and that much higher in 11. Only 10 of the lower ones were converged saddles that lead to the products, and those were at most 0.5 eV lower.", "As a test of the program alone, VASP made r²SCAN+rVV10 single points on the same structures for 1099 steps of smaller fragments without spin. Its barriers differed from our DFT code's by a mean 0.004 eV (0.6% of their mean size), and by at most 0.03."], "outcome": "The top is a saddle that was converged on DFT's forces, with a negative curvature along its mode. DFT relaxations from its two sides gave the structures before and after it. Those could stop at 0.05 eV/Å, so either may be a shelf and no true minimum.", "top_above_the_reactants_eV": {"rev-vdW-DF2": 0.65, "r²SCAN+rVV10": 0.73, "optB88-vdW": 0.61, "RPBE": 0.75, "range": "0.14 eV, 20% of their mean size (0.12 eV without RPBE)"}, "reaction_energy_eV": {"rev-vdW-DF2": 0.27, "r²SCAN+rVV10": 0.24, "optB88-vdW": 0.24, "RPBE": 0.0, "range": "0.27 eV, 144% of their mean size (0.03 eV without RPBE)", "signs": "too near zero to tell"}, "rates": {"about": "By transition-state theory, at kT/h over the highest in free energy of the top and the two sides, with no tunnelling, diffusion or count of equivalent paths. Where two fragments meet, a constant is per site, and is to be multiplied by both coverages. The adsorbate's atoms vibrate harmonically on a rigid slab, with imaginary modes and those under 50 cm⁻¹ raised to that, which understates the entropy of what is loosely bound.", "°C": [200, 300, 400], "forward": {"rev-vdW-DF2_zero_point_change_to_the_top_eV": 0.0, "rev-vdW-DF2_prefactor_over_the_top_at_300_°C_per_s": "2.4e+12", "log10_rate_constant_per_s": {"rev-vdW-DF2": [5.5, 6.7, 7.6], "r²SCAN+rVV10": [4.6, 6.0, 7.0], "optB88-vdW": [5.9, 7.1, 7.9], "RPBE": [4.4, 5.8, 6.8], "range": [1.5, 1.3, 1.1], "range_without_RPBE": [1.3, 1.1, 0.9]}}, "backward": {"rev-vdW-DF2_zero_point_change_to_the_top_eV": -0.01, "rev-vdW-DF2_prefactor_over_the_top_at_300_°C_per_s": "6.7e+11", "log10_rate_constant_per_s": {"rev-vdW-DF2": [7.9, 8.6, 9.0], "r²SCAN+rVV10": [6.8, 7.6, 8.3], "optB88-vdW": [8.0, 8.6, 9.1], "RPBE": [4.0, 5.3, 6.3], "range": [4.0, 3.3, 2.8], "range_without_RPBE": [1.2, 1.0, 0.8]}}}, "in_rev-vdW-DF2": {"apart": {"Ta(CH3O)2*": "Ta to 4 Al and 1 Ta; O to 1 Al", "Ta(CH3O)*": "Ta to 5 Al", "CH3O*": "O to 2 Al"}, "along_the_path": {"before": {"eV_against_the_top_on_the_structures_mesh": -0.08, "parting_Ta1–O11_Å": 2.47, "bonded": "Ta to 5 Al and 1 Ta; O to 2 Al"}, "top": {"eV_against_the_top_on_the_structures_mesh": 0.0, "parting_Ta1–O11_Å": 3.03, "bonded": "Ta to 4 Al and 1 Ta; O to 2 Al"}, "after": {"eV_against_the_top_on_the_structures_mesh": -0.09, "parting_Ta1–O11_Å": 3.4, "bonded": "Ta to 5 Al and 1 Ta; O to 2 Al"}}, "at_the_top": {"bonds_to_the_slab_Å": {"Ta1–Al(s)": [2.58, 2.72, 2.9, 3.25], "Ta1–Ta(s)": [2.68], "O11–Al(s)": [1.89, 1.95]}, "own_bonds_Å": {"Ta1–O6": 1.88, "C2–O6": 1.41, "C7–O11": 1.44}, "bader_charge_e": -1.44, "bader_charges_e": {"Ta1": 0.09, "C2": 0.52, "O6": -1.14, "C7": 0.46, "O11": -1.46}, "work_function_eV": {"clean": 4.01, "with_it": 3.63}, "d_band_centre_of_the_bonded_atoms_when_clean_eV": 0.47, "largest_move_of_a_slab_atom_Å": 0.42, "wavenumbers_cm-1": "36 45 64 76 88 97 121 134 138 183 216 226 302 364 497 978 1099 1121 1129 1134 1148 1407 1419 1425 1431 1433 1438 2886 2911 2953 2980 2985 2990", "structure_Å": "Ta1 0.00 0.00 1.22; C2 2.57 0.01 3.14; H3 3.26 0.50 2.44; H4 2.58 0.55 4.10; H5 2.91 -1.02 3.31; O6 1.26 0.01 2.63; C7 1.23 3.73 2.46; H8 2.17 4.31 2.38; H9 0.38 4.43 2.43; H10 1.22 3.17 3.41; O11 1.14 2.80 1.37; Ta(s) 1.03 0.20 -1.24; Al(s) -1.69 0.12 -1.13; Al(s) 2.30 -1.96 0.01; Al(s) -0.38 2.49 0.18; Al(s) -0.46 -2.33 0.19; Al(s) 2.43 2.34 0.07"}}, "doubts": ["Some of these results are doubtful; see the notes after them."], "notes_on_the_results": {"doubts": ["On a rigid slab the saddle has no imaginary mode, so its lowest one is left out of the rates."]}, "run_times": ["a search for a fragment's poses with the learned potential PET-MAD (95 atoms): 742 s on 16 vCPUs (AMD EPYC).", "a search for a step's saddles with the learned potential PET-MAD (95 atoms): 1,573 s on 16 vCPUs (AMD EPYC).", "rev-vdW-DF2 search for a saddle and its ends in our DFT code, with the learned potential PET-MAD choosing the steps, 2 runs (95 atoms): 625 to 1,446 s each on 16 vCPUs (Intel Xeon).", "rev-vdW-DF2 relaxation of a slab in our DFT code (84 atoms): 35 s on 16 vCPUs (AMD EPYC).", "rev-vdW-DF2 single point on a slab in our DFT code, with a search for lower electronic states, 3 runs (84 to 95 atoms): 17 to 323 s each on 16 vCPUs (AMD EPYC).", "r²SCAN+rVV10 single point on a slab in our DFT code, with a search for lower electronic states, 2 runs (84 to 95 atoms): 101 to 184 s each on 16 vCPUs (AMD EPYC).", "optB88-vdW single point on a slab in our DFT code, with a search for lower electronic states, 2 runs (84 to 95 atoms): 38 to 54 s each on 16 vCPUs (AMD EPYC).", "RPBE single point on a slab in our DFT code, with a search for lower electronic states, 2 runs (84 to 95 atoms): 43 to 112 s each on 16 vCPUs (AMD EPYC, Intel Xeon).", "searches for saddles and their ends with a learned potential, and not DFT (95 atoms): 32 s on one shared H100.", "rev-vdW-DF2 force constants of an adsorbate by finite differences in our DFT code, 2 runs (95 atoms): 578 to 1,447 s each on 16 vCPUs (AMD EPYC, Intel Xeon)."]}